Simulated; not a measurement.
{"title": "Selective deposition: binding and first reactions of MoCl₅ [molybdenum pentachloride] on α-cristobalite SiO₂(101) with 4.9 Si–H per nm²", "notation": "A star marks what is bound to the surface.", "series": [{"series": "Selective deposition: MoCl₅ [molybdenum pentachloride] on each surface", "what_changes": "the surface"}, {"series": "Selective deposition: each precursor on α-cristobalite SiO₂(101) with 4.9 Si–H per nm²", "what_changes": "the precursor"}], "method": {"slab": "The slab was cut from the bulk crystal, with two sheets of tetrahedra. Its lowest layers are held at the bulk's places, and their cut bonds are capped with H. Its top was annealed with the learned potential PET-MAD-S 1.6, and r²SCAN+rVV10 then chose among several forms. For this record DFT relaxed all but the 40 held atoms of the slab's 104 (Si₃₂H₁₆O₅₆), in a periodic cell of 12.86 by 12.86 Å at 99° (1.63 nm²) that is 27.5 Å high.", "dft": "Plane-wave PAW DFT, with a cutoff of 540 eV (around which the plane waves fade out), the Γ point alone, Gaussian smearing of 0.01 eV and a dipole correction. Each gas is one molecule in a box, at the same cutoff. Structures were converged on r²SCAN+rVV10's own forces, to 0.03 eV/Å unless a doubt says otherwise, by our optimiser, in which a learned potential only chooses the next point. Each energy is then a single point with a search for lower electronic states, magnetic ones included. The values in HSE06-D3(BJ), optB88-vdW and rev-vdW-DF2 are such single points on r²SCAN+rVV10's structures, and not those methods' own minima or saddles. ωB97M-V was run only where r²SCAN+rVV10 gives the slab a gap of over 1.2 eV in all the states concerned.", "search_for_poses": "Poses of the whole molecule were proposed by the learned potential PET-MAD-S 1.6.0 and another learned potential, from 208 starts and by brief heating. DFT relaxed 6 of the lowest. The bound state is the lowest that stayed whole, of those and of the reactions' own starts, and a lower one may exist.", "search_for_reactions": "The sorts of reaction were chosen by rule, from the molecule's groups and the face's sites. Each was searched with the potential PET-MAD (PET-MAD-S 1.6, learned from r²SCAN without spin), with D3(BJ) added, from many docked starts at a few sites of each kind and from the lowest poses, by climbing from half-made bonds and by driving them. A second search with a learned potential proposed further paths. DFT followed the likeliest paths of the likeliest sorts, going by their tops and by how firmly their products are held. A product is its own path's, and a lower one may lie at another site. A saddle has a negative curvature in DFT, and was followed down on both sides. No barrier was searched for between the gas, the bound state and a path's own start. A lower path, or another reaction altogether, may exist.", "warnings": "The optimiser's points go through the program's interface for dynamics, which can warn of a trajectory's energy whenever the search jumps to an unrelated structure. A real change of electronic state at a given structure shows against its single point, and is then listed as a doubt.", "states": "All of these are r²SCAN+rVV10's, unless a key names another method. An atom's number is its place in the cell, and a bonded neighbour is any atom within about 1.3 times the sum of the covalent radii, which at a saddle can be a mere contact. Energies count from the surface before the step, with any arriving gas far away. An imaginary wavenumber is from DFT's curvature along a direction that the optimiser's model gave, so its size is a lower limit. Atoms' moments are Hirshfeld's. A slab's gap and edges are those of the whole thin slab at its k-points, surface states and underside included, so they aren't the material's own. Where a molecule has no bound empty level, its LUMO is a state of its box. The dipole is the whole cell's, and is positive where its positive end is on top. Lists of vibrations hold the other atoms still, and so can give a smaller imaginary one. Positions are those of the molecule and the atoms that hold it, with the vacuum along +z."}, "known_errors": ["This method's transition states missed our check against measurements: r²SCAN+rVV10 put 18 of 19, mostly of small molecules on silicon and metals, lower against the gas than experiments do, and was off by 0.38 eV on average (76% of their mean size, or 3.7 decades in a rate at 250 °C), and rev-vdW-DF2 by 0.30 eV (59%). A second check judged r²SCAN+rVV10's mean errors by pass marks that we fixed beforehand. Its measurements are mostly of small molecules, and its desorptions mostly of weakly bound ones, near 200 K. The 55 free-energy barriers to desorption from metals were 22% off, mostly too high, which passes, but is no better than guessing one value for all (rev-vdW-DF2 was 30% off, mostly too low, and misses). Without Au and Ag r²SCAN+rVV10's error is 32%, which would miss. The 31 on bare oxides and graphite were 18% off, which passes (rev-vdW-DF2 was 29% off, and misses). The 20 prefactors of desorption were 1.5 decades off, mostly too high, which only just passes, but is no better than guessing one value for all. The 16 free-energy barriers to a first reaction on metals were 26% off, mostly too low, which misses (rev-vdW-DF2 was 26% off, mostly too low, and misses). The 14 free-energy barriers to a layer's decomposition on metals were 51% off, mostly too high, which misses, and is no better than guessing one value for all (rev-vdW-DF2 was 50% off, and misses). The worst was four times too high, in a perfect layer that left its fragments no free site, and 3 more layers gave no value. The 10 chances that a precursor reacts at a collision were 4.2 decades off, too high in 8, which misses, and is no better than guessing one value for all (rev-vdW-DF2 was 4.0 decades off, too high in 8, and misses). About half of those references are our estimates from the dose that saturates a face, whereas the calculation is for its best site. The 12 chances that H₂ or CH₄ reacts at a collision with a metal were 1.6 decades off, too high in 12, which passes (rev-vdW-DF2 was 1.0 decades off, too high in 10, and passes). The 43 full layers' densities were 27% off, which misses. On metals the outcome was right for 42 of 43 molecules that react on heating, and 18 of 27 that leave whole, which misses. Another 5 of its slowest cases hadn't ended. No rate was checked for a precursor of Mo, Ru or Hf, on a native oxide, or for any precursor on a layer.", "In r²SCAN+rVV10, 39 bound states moved by 0.02 eV on average (1% of the binding), and by 0.2 eV at most. The tops of 34 fastest reactions moved by 0.11 eV (11% of the barrier): four were lower by 0.1 to 0.5 eV, and three were higher, the worst by 0.8 and 1.2 eV. Once a slower reaction's top fell by 0.5 eV, which made it the fastest. Both searches share their potentials and their rules for sites, so they can miss the same path.", "Outside the rates, energies are electronic ones, extrapolated to no smearing, with no zero-point, thermal or entropy terms and no spin–orbit coupling. They hold for this slab and coverage, and the slab's size wasn't varied for this case.", "The face is one ideal slab, without steps, defects or impurities other than any that its description names, and it carries one such molecule in each cell.", "These are calculated steps on ideal slabs, and no forecast of whether or where a film grows, even where the methods agree. A rule that we built on such steps called 22 of 50 published cases of selective deposition rightly (44%), where always saying “no selectivity” gets 25."], "binding": {"value": {"quantity": "adsorption energy, which is negative where it binds. With its sign turned it's the barrier to desorption, if none lies in the way of adsorption", "eV": {"r²SCAN+rVV10": -0.46, "HSE06-D3(BJ)": -0.64, "optB88-vdW": -0.6, "rev-vdW-DF2": -0.4}, "agreement": "The slab's 4 methods with dispersion agree on the sign, and span 0.24 eV, or 52% of r²SCAN+rVV10's value."}, "relaxed_poses_above_the_lowest_in_r²SCAN+rVV10_eV": "0.00, 0.02, 0.04, 0.06, 0.07, 0.12. These are the relaxations' own energies, before any search for a lower magnetic state.", "held_by": "no bond or hydrogen bond, going by distances", "shortest_distances_Å": {"its Mo to the face's O": 3.57}, "its_most_stretched_bond": "Mo–Cl, by 4%", "states": {"the surface alone": {"bonded_neighbours_Å": {"O85": "Si61 1.61, Si81 1.62", "H100": "Si76 1.47"}, "bader_charges_e": {"O85": -1.68, "H100": -0.71}, "gap_eV": {"r²SCAN+rVV10": 7.39, "HSE06-D3(BJ)": 8.55}, "band_edges_from_the_vacuum_eV": {"r²SCAN+rVV10": {"highest_filled": -8.14, "lowest_empty": -0.74}, "HSE06-D3(BJ)": {"highest_filled": -8.93, "lowest_empty": -0.38}}, "dipole_e_Å": 0.07}, "the free molecule": {"bonded_neighbours_Å": {"Mo105": "Cl110 2.22, Cl109 2.24, Cl106 2.24, Cl108 2.31, Cl107 2.31", "Cl109": "Mo105 2.24"}, "bader_charges_e": {"Mo105": 2.08, "Cl109": -0.39}, "moments_muB": {"molecule": 1.0, "Mo105": 0.79}, "homo_lumo_gap_eV": {"r²SCAN+rVV10": 0.49, "HSE06-D3(BJ)": 1.66}}, "the bound molecule": {"bonded_neighbours_Å": {"O85": "Si61 1.62, Si81 1.62", "H100": "Si76 1.47", "Mo105": "Cl106 2.23, Cl108 2.23, Cl107 2.24, Cl110 2.31, Cl109 2.31", "Cl109": "Mo105 2.31"}, "bader_charges_e": {"O85": -1.69, "H100": -0.7, "Mo105": 2.08, "Cl109": -0.46, "sum over the atoms from the gas": -0.01}, "moments_muB": {"cell": 1.0, "Mo105": 0.79}, "gap_eV": {"r²SCAN+rVV10": 0.51, "HSE06-D3(BJ)": 1.67}, "dipole_e_Å": -0.03}}, "vibrations": {"method": "r²SCAN+rVV10, harmonic, with imaginary wavenumbers written as negative", "moving_atoms": "Cl5Mo", "zero_point_energy_less_the_reactants_eV": 0.01, "wavenumbers_per_cm": [438, 414, 390, 379, 318, 188, 183, 171, 162, 119, 90, 76, 50, 38, 33, 29, 15, 10]}, "positions_Å": "Si61 7.46 13.98 11.81; Si76 10.44 13.71 12.34; Si81 5.16 12.25 12.81; O85 6.46 13.22 12.83; H100 10.51 14.22 13.72; Mo105 7.23 13.79 16.27; Cl106 8.50 12.26 15.27; Cl107 5.45 14.89 15.47; Cl108 7.81 14.32 18.36; Cl109 8.59 15.49 15.50; Cl110 5.83 12.16 17.10"}, "reactions": [{"sort": "a swap of its Cl for the hydrogen of the face's Si–H", "equation": "Si–H* + MoCl₅ → Si–Cl* + MoHCl₄", "reacting_bonds": {"where_the_path's_search_began": "at a SiH bonded to three O", "bonds_to_form": ["Si81–Cl106", "Mo105–H101"], "bonds_to_break": ["Si81–H101"], "bonds_free_to_break_or_stay": ["Mo105–Cl106"]}, "outcome": "One saddle was found on the path.", "clusters": "A value “on a cluster” is the slab's in HSE06-D3(BJ), plus the named method's less HSE06-D3(BJ)'s on H4Cl5MoO3Si, which is cut from each structure around the reacting atoms, with H on its 3 cut bonds. A gas is its own cluster. Those runs are the DFT code's, all-electron and scalar-relativistic, with the functionals in x2c-TZVPPall with added diffuse functions, and with no counterpoise correction. CCSD(T) is on restricted Hartree–Fock orbitals, with a frozen core and frozen natural orbitals, in x2c-TZVPPall, and MP2 adds the step to x2c-QZVPPall with diffuse functions, without extrapolating. Whatever the cluster leaves out, such as most of a molecule's binding by dispersion, stays the hybrid's. As a test of the cut, the change from r²SCAN+rVV10 to HSE06-D3(BJ) in the barrier differs by 0.03 eV between cluster and slab, or 4% of that value.", "values": [{"quantity": "barrier, from the bound molecule to the highest saddle", "eV": {"r²SCAN+rVV10": 0.8, "HSE06-D3(BJ)": 0.77, "optB88-vdW": 0.88, "rev-vdW-DF2": 0.85}, "agreement": "The slab's 4 methods with dispersion span 0.11 eV, or 14% of r²SCAN+rVV10's value."}, {"quantity": "energy of the highest saddle, from the reactants apart", "eV": {"r²SCAN+rVV10": 0.34, "CCSD(T) on a cluster": 0.22, "HSE06-D3(BJ)": 0.13, "optB88-vdW": 0.29, "rev-vdW-DF2": 0.44, "ωB97M-V on a cluster": 0.18}, "agreement": "The slab's 4 methods with dispersion agree on the sign, and span 0.31 eV, or 91% of r²SCAN+rVV10's value."}, {"quantity": "reaction energy with all the products on the surface, from the reactants apart", "eV": {"r²SCAN+rVV10": -0.69, "CCSD(T) on a cluster": -0.99, "HSE06-D3(BJ)": -0.99, "optB88-vdW": -0.64, "rev-vdW-DF2": -0.49, "ωB97M-V on a cluster": -1.11}, "agreement": "The slab's 4 methods with dispersion agree on the sign, and span 0.50 eV, or 72% of r²SCAN+rVV10's value."}, {"quantity": "reaction energy with the by-product in the gas, from the reactants apart", "eV": {"r²SCAN+rVV10": -0.3, "CCSD(T) on a cluster": -0.5, "HSE06-D3(BJ)": -0.46, "optB88-vdW": -0.17, "rev-vdW-DF2": -0.18, "ωB97M-V on a cluster": -0.59}, "agreement": "The slab's 4 methods with dispersion agree on the sign, and span 0.29 eV, or 97% of r²SCAN+rVV10's value."}, {"quantity": "desorption energy of the by-product, which includes the surface's relaxation afterwards, with no barrier searched for", "eV": {"r²SCAN+rVV10": 0.39, "CCSD(T) on a cluster": 0.49, "HSE06-D3(BJ)": 0.53, "optB88-vdW": 0.47, "rev-vdW-DF2": 0.31, "ωB97M-V on a cluster": 0.51}, "agreement": "The slab's 4 methods with dispersion agree on the sign, and span 0.22 eV, or 56% of r²SCAN+rVV10's value."}], "states": [{"state": "the path's start", "is": "a minimum", "energy_eV": -0.34, "lengths_Å": {"Si81–Cl106": 3.46, "Mo105–H101": 2.18, "Si81–H101": 1.49, "Mo105–Cl106": 2.3}, "bonded_neighbours_Å": {"Si81": "H101 1.49, O85 1.60, O78 1.61, O57 1.61", "H101": "Si81 1.49", "Mo105": "Cl110 2.20, Cl109 2.29, Cl107 2.30, Cl108 2.30, Cl106 2.30", "Cl106": "Mo105 2.30"}, "bader_charges_e": {"Si81": 3.26, "H101": -0.69, "Mo105": 2.07, "Cl106": -0.45, "sum over the atoms from the gas": -0.07}, "moments_muB": {"cell": 1.0, "Mo105": 0.81}, "gap_eV": {"r²SCAN+rVV10": 0.62, "HSE06-D3(BJ)": 1.81}, "dipole_e_Å": 0.01}, {"state": "the saddle", "is": "a saddle", "energy_eV": 0.34, "lengths_Å": {"Si81–Cl106": 2.49, "Mo105–H101": 1.82, "Si81–H101": 1.61, "Mo105–Cl106": 2.49}, "angles_deg": {"H101–Si81–Cl106": 71, "Mo105–Cl106–Si81": 80, "Si81–H101–Mo105": 139, "Cl106–Mo105–H101": 69}, "imaginary_wavenumber_per_cm": 100, "bonded_neighbours_Å": {"Si81": "O85 1.60, O78 1.61, O57 1.64, H101 1.61, Cl106 2.49", "H101": "Si81 1.61, Mo105 1.82", "Mo105": "H101 1.82, Cl110 2.22, Cl109 2.27, Cl107 2.28, Cl108 2.29, Cl106 2.49", "Cl106": "Mo105 2.49, Si81 2.49"}, "bader_charges_e": {"Si81": 3.25, "H101": -0.56, "Mo105": 2.05, "Cl106": -0.59}, "moments_muB": {"cell": 1.0, "Mo105": 0.82}, "gap_eV": {"r²SCAN+rVV10": 0.59, "HSE06-D3(BJ)": 1.78}, "dipole_e_Å": 0.01}, {"state": "the path's end", "is": "a minimum", "energy_eV": -0.69, "lengths_Å": {"Si81–Cl106": 2.05, "Mo105–H101": 1.65, "Si81–H101": 3.6, "Mo105–Cl106": 3.47}, "bonded_neighbours_Å": {"Si81": "O85 1.60, O78 1.61, O57 1.61, Cl106 2.05", "H101": "Mo105 1.65", "Mo105": "H101 1.65, Cl110 2.22, Cl109 2.23, Cl108 2.28, Cl107 2.28", "Cl106": "Si81 2.05"}, "bader_charges_e": {"Si81": 3.3, "H101": -0.15, "Mo105": 1.9, "Cl106": -0.77}, "moments_muB": {"cell": 1.0, "Mo105": 0.79}, "gap_eV": {"r²SCAN+rVV10": 0.97, "HSE06-D3(BJ)": 2.15}, "dipole_e_Å": -0.18}, {"state": "the surface after the step", "is": "a minimum", "lengths_Å": {"Si81–Cl106": 2.03}, "bonded_neighbours_Å": {"Si81": "O85 1.61, O78 1.61, O57 1.61, Cl106 2.03", "Cl106": "Si81 2.03"}, "bader_charges_e": {"Si81": 3.3, "Cl106": -0.79}, "gap_eV": {"r²SCAN+rVV10": 7.33, "HSE06-D3(BJ)": 8.43}, "band_edges_from_the_vacuum_eV": {"r²SCAN+rVV10": {"highest_filled": -8.25, "lowest_empty": -0.91}, "HSE06-D3(BJ)": {"highest_filled": -9.0, "lowest_empty": -0.57}}, "dipole_e_Å": -0.05}, {"state": "the leaving gas", "is": "a molecule of MoHCl₄", "lengths_Å": {"Mo105–H101": 1.66}, "bonded_neighbours_Å": {"H101": "Mo105 1.66", "Mo105": "H101 1.66, Cl109 2.22, Cl110 2.23, Cl108 2.28, Cl107 2.28"}, "bader_charges_e": {"H101": -0.17, "Mo105": 1.91}, "moments_muB": {"molecule": 1.0, "Mo105": 0.79}, "homo_lumo_gap_eV": {"r²SCAN+rVV10": 0.92, "HSE06-D3(BJ)": 2.09}}], "vibrations_at_its_top": {"method": "r²SCAN+rVV10, harmonic, with imaginary wavenumbers written as negative", "moving_atoms": "HCl5MoOSi", "zero_point_energy_less_the_reactants_eV": -0.01, "wavenumbers_per_cm": [1850, 1128, 1012, 764, 717, 571, 494, 427, 390, 389, 347, 318, 273, 227, 196, 190, 161, 150, 128, 102, 84, 68, 62, 41, 35, 30, -81]}, "positions_Å": {"the saddle": "O57 5.36 11.08 11.76; O78 3.82 12.97 12.43; Si81 5.21 12.29 12.86; O85 6.50 13.23 12.81; H101 5.55 11.18 13.98; Mo105 5.60 11.03 15.80; Cl106 4.70 13.25 15.11; Cl107 7.74 11.68 15.33; Cl108 3.63 10.02 15.19; Cl109 6.42 8.95 16.20; Cl110 5.21 11.79 17.84", "the surface after the step": "O57 5.35 11.08 11.71; O78 3.88 13.12 12.38; Si81 5.18 12.26 12.79; O85 6.47 13.21 12.84; Cl106 4.90 11.47 14.63"}}, {"sort": "exchange of its Cl with the face's Si–H", "equation": "Si–H* + MoCl₅ → Si–MoCl₄* + HCl", "reacting_bonds": {"where_the_path's_search_began": "at a SiH bonded to three O, with that group's own hydrogen", "bonds_to_form": ["H101–Cl106", "Mo105–Si81"], "bonds_to_break": ["Si81–H101"], "bonds_free_to_break_or_stay": ["Mo105–Cl106"]}, "outcome": "Two saddles were found on the path.", "values": [{"quantity": "barrier, from the bound molecule to the highest saddle", "eV": {"r²SCAN+rVV10": 1.24, "HSE06-D3(BJ)": 1.18, "optB88-vdW": 1.37, "rev-vdW-DF2": 1.31}, "agreement": "The slab's 4 methods with dispersion span 0.19 eV, or 15% of r²SCAN+rVV10's value."}, {"quantity": "energy of the highest saddle, from the reactants apart", "eV": {"r²SCAN+rVV10": 0.78, "HSE06-D3(BJ)": 0.54, "optB88-vdW": 0.77, "rev-vdW-DF2": 0.91}, "agreement": "The slab's 4 methods with dispersion agree on the sign, and span 0.37 eV, or 47% of r²SCAN+rVV10's value."}, {"quantity": "reaction energy with all the products on the surface, from the reactants apart", "eV": {"r²SCAN+rVV10": 0.32, "HSE06-D3(BJ)": -0.2, "optB88-vdW": 0.34, "rev-vdW-DF2": 0.48}, "agreement": "The slab's 4 methods with dispersion disagree on the sign, and span 0.68 eV, or 212% of r²SCAN+rVV10's value."}, {"quantity": "reaction energy with the by-product in the gas, from the reactants apart", "eV": {"r²SCAN+rVV10": 0.57, "HSE06-D3(BJ)": 0.09, "optB88-vdW": 0.61, "rev-vdW-DF2": 0.7}, "agreement": "The slab's 4 methods with dispersion agree on the sign, and span 0.61 eV, or 107% of r²SCAN+rVV10's value."}, {"quantity": "desorption energy of the by-product, which includes the surface's relaxation afterwards, with no barrier searched for", "eV": {"r²SCAN+rVV10": 0.25, "HSE06-D3(BJ)": 0.3, "optB88-vdW": 0.27, "rev-vdW-DF2": 0.22}, "agreement": "The slab's 4 methods with dispersion agree on the sign, and span 0.08 eV, or 32% of r²SCAN+rVV10's value."}], "notes": ["Where two minima follow each other on the path, the saddle between them wasn't located. They can differ in conformation or in bonding."], "states": [{"state": "saddle 1", "is": "a saddle", "energy_eV": 0.78, "lengths_Å": {"H101–Cl106": 1.4, "Mo105–Si81": 2.69, "Si81–H101": 1.96, "Mo105–Cl106": 2.95}, "angles_deg": {"Si81–H101–Cl106": 170, "Mo105–Cl106–H101": 45, "H101–Si81–Mo105": 53, "Cl106–Mo105–Si81": 73}, "imaginary_wavenumber_per_cm": 70, "bonded_neighbours_Å": {"Si81": "O78 1.60, O57 1.61, O85 1.62, Mo105 2.69", "H101": "Cl106 1.40", "Mo105": "Cl109 2.24, Cl110 2.25, Cl108 2.29, Cl107 2.30, Cl106 2.95, Si81 2.69", "Cl106": "H101 1.40, Mo105 2.95"}, "bader_charges_e": {"Si81": 2.65, "H101": 0.15, "Mo105": 1.82, "Cl106": -0.36}, "moments_muB": {"cell": 1.0, "Mo105": 0.87}, "gap_eV": {"r²SCAN+rVV10": 0.82, "HSE06-D3(BJ)": 1.99}, "dipole_e_Å": -0.41}, {"state": "the path's end", "is": "a minimum", "energy_eV": 0.32, "lengths_Å": {"H101–Cl106": 1.29, "Mo105–Si81": 2.47, "Si81–H101": 4.58, "Mo105–Cl106": 4.26}, "bonded_neighbours_Å": {"Si81": "O78 1.60, O57 1.61, O85 1.65, Cl107 2.37, Mo105 2.47", "H101": "Cl106 1.29", "Mo105": "Cl108 2.24, Cl110 2.24, Cl109 2.31, Cl107 2.40, O85 2.40, Si81 2.47", "Cl106": "H101 1.29"}, "bader_charges_e": {"Si81": 2.98, "H101": 0.33, "Mo105": 1.5, "Cl106": -0.36}, "moments_muB": {"cell": 1.0, "Mo105": 0.79}, "gap_eV": {"r²SCAN+rVV10": 1.56, "HSE06-D3(BJ)": 2.69}, "dipole_e_Å": -0.53, "other_bonds_since_the_reactants": "Si81–Cl107 and O85–Mo105 formed"}, {"state": "the surface after the step", "is": "a minimum", "lengths_Å": {"Mo105–Si81": 2.47}, "bonded_neighbours_Å": {"Si81": "O78 1.61, O57 1.61, O85 1.65, Cl107 2.38, Mo105 2.47", "Mo105": "Cl110 2.25, Cl108 2.25, Cl109 2.28, Cl107 2.41, O85 2.43, Si81 2.47"}, "bader_charges_e": {"Si81": 2.95, "Mo105": 1.51}, "moments_muB": {"cell": 1.0, "Mo105": 0.78}, "gap_eV": {"r²SCAN+rVV10": 1.55, "HSE06-D3(BJ)": 2.68}, "band_edges_from_the_vacuum_eV": {"r²SCAN+rVV10": {"highest_filled": -6.18, "lowest_empty": -4.63}, "HSE06-D3(BJ)": {"highest_filled": -6.92, "lowest_empty": -4.24}}, "dipole_e_Å": -0.47, "other_bonds_since_the_reactants": "Si81–Cl107 and O85–Mo105 formed"}]}], "other_sorts_that_were_searched": [{"sort": "scission of its Mo–Cl bond", "equation": "MoCl₅ → MoCl₄* + Cl*", "outcome": "The potential ranked it behind those above, so DFT didn't follow it."}], "rates": {"about": "Rates are by transition-state theory, from each named method's energies on r²SCAN+rVV10's structures, with a value for each temperature. The spread is the range of the methods' logarithms. rev-vdW-DF2 and optB88-vdW are close kin, so their agreement shows little. Gases are ideal, with their translation, rigid rotation, symmetry number and spin. Calculated vibrations are r²SCAN+rVV10's harmonic ones, of the whole molecule and of the surface's light atoms that it engages. A small imaginary one counts as real, and any under 50 cm⁻¹ is raised to that. Estimated vibrations come from a rule of ours, which turns a gas's rigid motions into soft vibrations and is fitted to calculated ones, so their prefactors are only typical ones. On 919 calculated states, most of them outside that fit, it misses the free energy's thermal part by 12% on average (about 13-fold in a rate at 280 °C), and by far more with bulky ligands, so it's shifted to match a like calculated state where there is one. Every site is taken to cover 0.2 nm², to match the calculated one, to ignore its neighbours and to trap each molecule that strikes it while it's empty. Desorption follows from that by detailed balance. “At once” marks a constant over kT/h, about 10¹³ s⁻¹, where this theory fails and no spread is given. A reaction's rate is how fast an unreacted site is converted for good, if that were its only reaction. A product can fall back until its by-product leaves, or until a further step uses it up, which is assumed to take a second. Only the time that a site spends unreacted is counted, so a rate can exceed that step's. The rate includes the wait for a molecule, so it can't exceed the collisions, and methods that all reach that limit may still differ on the barrier. Tunnelling, other conformers and a weakly bound molecule's free gliding are left out, so the spread isn't the whole error. These are single steps on an ideal face, and not rates of growth.", "celsius": [150, 250, 350, 450], "gas_pressure_Pa": 10, "log10_collisions_with_a_site_per_second": [4.2, 4.1, 4.1, 4.1], "the_whole_molecule": {"vibrations": "calculated", "entropy_of_adsorption_J_per_mol_K_at_250_C_and_1_bar": -169, "desorption": {"log10_rate_constant_per_second": {"r²SCAN+rVV10": [12.6, "at once", "at once", "at once"], "rev-vdW-DF2": ["at once", "at once", "at once", "at once"], "optB88-vdW": [11.0, 12.1, 12.9, "at once"], "HSE06-D3(BJ)": [10.5, 11.7, 12.5, 13.0]}}, "log10_share_of_sites_taken_if_it_did_not_react": {"r²SCAN+rVV10": [-8.5, -9.3, -9.9, -10.2], "rev-vdW-DF2": [-9.1, -9.8, -10.3, -10.6], "optB88-vdW": [-6.8, -8.0, -8.7, -9.3], "HSE06-D3(BJ)": [-6.3, -7.5, -8.4, -9.0], "spread": [2.8, 2.3, 1.9, 1.6]}}, "reactions": [{"equation": "Si–H* + MoCl₅ → Si–Cl* + MoHCl₄", "vibrations": "calculated", "over_its_transition_state_from_the_bound_molecule": {"log10_prefactor_per_second_at_250_C": 11.9, "arrhenius_activation_energy_eV_at_250_C": {"r²SCAN+rVV10": 0.78, "rev-vdW-DF2": 0.82, "optB88-vdW": 0.86, "HSE06-D3(BJ)": 0.75}, "log10_rate_constant_per_second": {"r²SCAN+rVV10": [2.7, 4.4, 5.6, 6.5], "rev-vdW-DF2": [2.1, 4.0, 5.3, 6.2], "optB88-vdW": [1.7, 3.7, 5.0, 5.9], "HSE06-D3(BJ)": [3.0, 4.7, 5.9, 6.7], "spread": [1.3, 1.0, 0.9, 0.8]}}, "log10_reverse_rate_constant_per_second": {"r²SCAN+rVV10": [-0.6, 1.7, 3.3, 4.4], "rev-vdW-DF2": [0.5, 2.6, 4.1, 5.1], "optB88-vdW": [0.6, 2.7, 4.1, 5.2], "HSE06-D3(BJ)": [-1.7, 0.8, 2.5, 3.8], "spread": [2.3, 1.9, 1.6, 1.4]}, "desorption_of_its_by_product": {"log10_rate_constant_per_second": {"r²SCAN+rVV10": ["at once", "at once", "at once", "at once"], "rev-vdW-DF2": ["at once", "at once", "at once", "at once"], "optB88-vdW": [12.9, "at once", "at once", "at once"], "HSE06-D3(BJ)": [12.1, "at once", "at once", "at once"]}}, "log10_chance_that_a_colliding_molecule_reacts_before_it_leaves": {"r²SCAN+rVV10": [-10.0, -9.0, -8.3, -7.8], "rev-vdW-DF2": [-11.2, -10.0, -9.1, -8.5], "optB88-vdW": [-9.3, -8.5, -7.9, -7.4], "HSE06-D3(BJ)": [-7.5, -7.0, -6.6, -6.3], "spread": [3.7, 3.0, 2.5, 2.2]}, "log10_rate_per_site_per_second_if_it_were_the_only_reaction": {"r²SCAN+rVV10": [-5.8, -4.9, -4.2, -3.7], "rev-vdW-DF2": [-7.0, -5.8, -5.0, -4.4], "optB88-vdW": [-5.1, -4.3, -3.8, -3.3], "HSE06-D3(BJ)": [-3.3, -2.8, -2.5, -2.3], "spread": [3.7, 3.0, 2.5, 2.1]}}, {"equation": "Si–H* + MoCl₅ → Si–MoCl₄* + HCl", "vibrations": "calculated and estimated", "over_its_transition_state_from_the_bound_molecule": {"log10_prefactor_per_second_at_250_C": 11.9, "log10_rate_constant_per_second": {"r²SCAN+rVV10": [-2.5, 0.2, 2.1, 3.5], "rev-vdW-DF2": [-3.4, -0.5, 1.5, 3.0], "optB88-vdW": [-4.1, -1.0, 1.1, 2.6], "HSE06-D3(BJ)": [-1.9, 0.8, 2.6, 3.9], "spread": [2.2, 1.8, 1.5, 1.3]}}, "log10_rate_per_site_per_second_if_it_were_the_only_reaction": {"r²SCAN+rVV10": [-11.0, -9.1, -7.7, -6.8], "rev-vdW-DF2": [-12.5, -10.3, -8.8, -7.7], "optB88-vdW": [-10.9, -9.0, -7.7, -6.7], "HSE06-D3(BJ)": [-8.1, -6.8, -5.8, -5.1], "spread": [4.4, 3.5, 3.0, 2.6]}}]}, "run_times": ["placing of the adsorbate's starts, by geometry alone: 3 s on 4 vCPUs (AMD EPYC).", "relaxations with a learned potential, and not DFT, 2 runs (110 atoms): 2 to 30 s each on one shared H100.", "anneals by molecular dynamics, and relaxations with a learned potential, and not DFT, 3 runs (104 to 110 atoms): 27 to 67 s each on one shared H100.", "search for poses with the learned potential PET-MAD-S 1.6.0 and D3 (110 atoms): 732 s on 16 vCPUs (Intel Xeon).", "r²SCAN+rVV10 relaxation, with the learned potential PET-MAD choosing the steps, 13 runs (104 to 110 atoms): 33 to 837 s each on 16 vCPUs (AMD EPYC, Intel Xeon).", "r²SCAN+rVV10 single point, with a search for lower electronic states, 18 runs (104 to 110 atoms): 43 to 710 s each on 16 vCPUs (AMD EPYC, Intel Xeon).", "r²SCAN+rVV10 relaxation of a molecule in the DFT code, with the learned potential PET-MAD choosing the steps, 3 runs (2 to 6 atoms): 26 to 104 s each on 8 vCPUs (AMD EPYC, Intel Xeon).", "r²SCAN+rVV10 single point of a molecule in the DFT code, with a search for lower electronic states, 3 runs (2 to 6 atoms): 27 to 59 s each on 8 vCPUs (AMD EPYC, Intel Xeon).", "search for the step's paths with the learned potential PET-MAD and D3(BJ), 3 runs (110 atoms): 1,584 to 2,361 s each on 16 vCPUs (Intel Xeon).", "first guesses at the step's saddles with the learned potential PET-MAD and D3(BJ), 3 runs (110 atoms): 277 to 367 s each on 16 vCPUs (Intel Xeon).", "searches for saddles and their ends with a learned potential, and not DFT, 9 runs (110 atoms): 12 to 353 s each on one shared H100.", "turning groups about their bonds, with no energies, 3 runs: 3 to 4 s each on 4 vCPUs (AMD EPYC, Intel Xeon).", "checks of the proposed structures with the learned potential PET-MAD and D3(BJ), 3 runs (110 atoms): 86 to 144 s each on 8 vCPUs (Intel Xeon).", "r²SCAN+rVV10 search for saddles and their ends in the DFT code, with the learned potential PET-MAD choosing the steps, 2 runs (110 atoms): 3,267 to 11,619 s each on 32 vCPUs (AMD EPYC, Intel Xeon).", "rev-vdW-DF2 single point of a molecule in the DFT code, with a search for lower electronic states, 3 runs (2 to 6 atoms): 16 to 51 s each on 8 vCPUs (AMD EPYC, Intel Xeon).", "optB88-vdW single point of a molecule in the DFT code, with a search for lower electronic states, 3 runs (2 to 6 atoms): 15 to 52 s each on 8 vCPUs (AMD EPYC, Intel Xeon).", "HSE06-D3(BJ) single point of a molecule in the DFT code, with a search for lower electronic states (6 atoms): 16 s on one H200.", "HSE06-D3(BJ) single point of a molecule in the DFT code, with a search for lower electronic states (6 atoms): 63 s on 16 vCPUs (Intel Xeon).", "rev-vdW-DF2 single point, with a search for lower electronic states, 2 runs (104 to 110 atoms): 74 to 85 s each on 16 vCPUs (AMD EPYC, Intel Xeon).", "optB88-vdW single point, with a search for lower electronic states, 2 runs (104 to 110 atoms): 141 to 241 s each on 16 vCPUs (Intel Xeon).", "HSE06-D3(BJ) single point, with a search for lower electronic states, 2 runs (104 to 110 atoms): 314 to 1,563 s each on 16 vCPUs (Intel Xeon).", "rev-vdW-DF2 single points on 4 structures in the DFT code, with a search for lower electronic states (110 atoms): 850 s on 16 vCPUs (Intel Xeon).", "optB88-vdW single points on 4 structures in the DFT code, with a search for lower electronic states (110 atoms): 289 s on 16 vCPUs (AMD EPYC).", "HSE06-D3(BJ) single points on 4 structures in the DFT code, with a search for lower electronic states (110 atoms): 3,576 s on 16 vCPUs (Intel Xeon).", "HSE06-D3(BJ) single point of a molecule in the DFT code, with a search for lower electronic states (2 atoms): 14 s on 8 vCPUs (Intel Xeon).", "rev-vdW-DF2 single points on 5 structures in the DFT code, with a search for lower electronic states (110 atoms): 1,002 s on 16 vCPUs (Intel Xeon).", "optB88-vdW single points on 5 structures in the DFT code, with a search for lower electronic states (110 atoms): 360 s on 16 vCPUs (AMD EPYC).", "HSE06-D3(BJ) single points on 5 structures in the DFT code, with a search for lower electronic states (110 atoms): 2,515 s on 16 vCPUs (Intel Xeon).", "r²SCAN+rVV10 force constants by finite differences in the DFT code, 6 runs (104 to 110 atoms): 220 to 2,095 s each on 16 vCPUs (AMD EPYC, Intel Xeon).", "r²SCAN+rVV10 force constants by finite differences in the DFT code, 2 runs (6 atoms): 446 to 741 s each on 8 vCPUs (AMD EPYC, Intel Xeon).", "single points of a molecule or a capped cluster in HSE06-D3(BJ), ωB97M-V, r²SCAN+rVV10, in a triple-zeta basis, in the DFT code, 7 runs (6 to 14 atoms): 5 to 351 s each on 8 vCPUs (AMD EPYC, Intel Xeon).", "CCSD(T) of a molecule or a capped cluster in a triple-zeta basis, with MP2 in a quadruple-zeta one, in the DFT code, 2 runs (8 atoms): 18 to 26 s each on 8 vCPUs (AMD EPYC, Intel Xeon).", "CCSD(T) of a molecule or a capped cluster in a triple-zeta basis, with MP2 in a quadruple-zeta one, in the DFT code, 2 runs (6 atoms): 477 to 642 s each on 16 vCPUs (AMD EPYC).", "CCSD(T) of a molecule or a capped cluster in a triple-zeta basis, with MP2 in a quadruple-zeta one, in the DFT code, 3 runs (14 atoms): 635 to 2,230 s each on 32 vCPUs (AMD EPYC)."]}